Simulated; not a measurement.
{"formula": "Na3CeAc2S6", "space_group": "C2/m", "property": "refractive index and optical absorption", "method": {"name": "r²SCAN+rVV10 by independent particles, moved to HSE06's gap, without excitons, local fields, phonons or spin–orbit coupling", "program": "dft", "known_error": "We have no test on magnets, and in our tests on 54 other crystals with direct gaps over 1.2 eV, it missed the refractive index measured below the gap by 3% on average."}, "notes": ["Spin–orbit coupling, which is left out, splits a partly filled f shell, and may change the gap and this spectrum markedly.", "The onsets share the error of HSE06's gap. We have no test on such magnets, and in our tests on 44 magnetic insulators of 3d metals HSE06 missed the measured gap by 0.7 eV on average.", "Coordinates of k are in the reciprocal axes of the conventional cell.", "The remaining notes are on the crystal's structure and ground state.", "r²SCAN leaves the 4f electron of trivalent Ce at the Fermi level, which can make an insulator a metal. A partly filled 4f shell has several states in r²SCAN, and a calculation can end in one that is up to 0.1 eV per atom above the lowest.", "r²SCAN+rVV10 can choose the wrong magnetic order, or give one to a crystal that really has none."], "caution": "Some of these results are doubtful; see the notes after them.", "structure": {"cell": {"a": 7.417, "b": 12.852, "c": 7.026, "beta": 110.57}, "sites": [["Na", "2a", 0, 0, 0], ["Na", "4g", 0, 0.3361, 0], ["Ce", "2d", 0, 0.5, 0.5], ["Ac", "4h", 0, 0.1669, 0.5], ["S", "4i", 0.2571, 0, 0.7403], ["S", "8j", 0.2426, 0.3385, 0.7437]], "relaxed_in": "r²SCAN+rVV10", "starting_structure": "a calculated one from the Alexandria database"}, "values": {"refractive_index_at_long_wavelengths": 2.03, "electronic_permittivity": 4.12, "refractive_index_at_589_nm": 2.08, "refractive_index_at_589_nm_by_polarisation": {"perpendicular to the ab plane": 2.02, "along b": 2.11, "along a": 2.12}, "birefringence_at_long_wavelengths": 0.089, "birefringence_at_589_nm": 0.1, "abbe_number": 27, "onset_of_direct_absorption_at_1_per_μm_eV": 3.17, "onset_above_band_gap_eV": 0.05, "onset_of_direct_absorption_at_10_per_μm_eV": 5.46, "direct_absorption_at_589_nm_per_μm": 0, "efficiency_of_an_ideal_solar_cell_0.5_μm_thick_by_direct_absorption_percent": 1.6}, "ground_state": {"method": "r²SCAN+rVV10", "program": "dft", "energy_above_hull_meV_per_atom": 8, "magnetic_order": "ferromagnetic", "kind_of_order_is_decided_in_this_method": false}, "notes_on_the_results": {"notes": ["Every transition is moved up by 2.12 eV, which makes the least direct gap 3.13 eV, as in HSE06. That is also its band gap, to within 0.02 eV.", "The transition across r²SCAN+rVV10's least direct gap, at the zone-boundary point k = (0, 1, 0), is weak: its Kane energy 2|p|²/m is 0.02 eV, as a mean over polarisations. The first transition at that point whose mean Kane energy is 1 eV or more lies 2.35 eV higher.", "Some polarisation reaches 1 per μm at 3.17 eV, but from 4.21 to 4.74 eV none does, and only at 5.25 eV do they all. The first polarisation lies along a and the last at 13° from a, 14° apart. In between, the strongest absorption falls back to 0.16 per μm, at 5.16 eV.", "Up to 10 eV, the mean ε₂, smoothed by 0.1 eV, has peaks of 4.9 at 6.5 eV and 7.3 at 8.4 eV.", "Sunlight (AM1.5G) offers 1.3 mA/cm² above the band gap of 3.12 eV, of which a film 500 nm thick on a mirror, with no reflection at its front, absorbs 0.6. With only the radiative loss of a perfect absorber with that gap, a film's efficiency would be 1.6%. That is as uncertain as the absorption near the edge.", "The shift exceeds the gap that it corrects, so the strength of the absorption near the edge is uncertain. Where that absorption is strong, the index is uncertain too, even at long wavelengths. In a magnet one shift for all transitions is crude, and those within an ion's own shell, which colour many such crystals, are missing. r²SCAN+rVV10 misplaces the f levels of Ce, so the transitions from or to them are unreliable.", "A weaker band lies below the main absorption, and the onset at 1 per μm may be either's.", "The remaining notes are on the crystal's structure and ground state.", "The magnetic order is undecided, since the lowest states are too close to rank with confidence. The spins lie 7.0 Å or more apart and hardly couple, so they would be paramagnetic at all but the lowest temperatures.", "Beside the open 4f shell of trivalent Ce, the gap in r²SCAN+rVV10 usually opens at the 4f levels, and one of this size was typically a third of HSE06's in our tests."]}, "run_times": {"this_property": ["HSE06 single point with band energies (12 atoms, 3×3×3 k-mesh, bands at 7 k-points, spin-polarised): 4.6 min on 32 vCPUs (Intel Xeon).", "r²SCAN+rVV10 single point with independent-particle optics, 2 runs (12 atoms, 120 k-points, spin-polarised): 94 s (1 k-point for the optics, 55 empty bands) and 12 min (93 empty bands, k·p interpolation between the k-points) on 16 vCPUs (Intel Xeon).", "Together these used 6.1 vCPU-hours."]}}